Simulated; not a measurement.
{"formula": "C3H10N2O3", "space_group": "P2_1/c", "property": "orbital make-up of the electronic states", "method": {"name": "r²SCAN+rVV10, with Löwdin's projections of the states", "program": "our DFT code", "known_error": "In our tests on 61 crystals, our DFT code and VASP agreed within 0.05 eV on a centre and 1 point on a share nine times in ten, but another choice of orbitals often changes a share by 10 to 60% of itself, and typically moves a centre by 0.1 eV, or by 0.3 for an early metal's d and 0.7 for a metal's p."}, "notes": ["Our DFT code projects the states on free atoms' orbitals, made orthogonal by Löwdin's method, and our own script averages over energy, so counts and shares are approximate.", "A shell's centre is the mean energy of the middle 80% of its filled states, over all its element's atoms, and its marks are the means around their 10% and 90% points. Its count includes its share of the bonds, so a formally empty shell has one too.", "What a shell has below the lowest energy that is counted, as in the 2s bands of N, O and F, is left out, so its count can be short.", "Energies are from the valence-band top, and states are counted down to −12 eV. A shell may have gaps between its marks, so its centre is a mean and needn't be a level. Weight in a distant band can pull a mark far out, and the centre too.", "The shares of the highest filled and the lowest empty state are means over any states that are degenerate with them. Those within 0.3 eV can differ, since a flatter band nearby can outweigh that state.", "The rest of the states lies in shells that aren't named, such as most elements' outer s, or in no orbital, as between the atoms.", "The remaining notes are on the crystal's structure and ground state.", "In a crystal of molecules, the gap in r²SCAN+rVV10 was typically 35 to 45% narrower than by G₀W₀ in our tests."], "values": {"filled_shells": {"C 2p": {"electrons_per_atom": 2.5, "centre_eV": -5.12, "lower_mark_eV": -8.5, "upper_mark_eV": -2.8}, "H 1s": {"electrons_per_atom": 0.5, "centre_eV": -5.98, "lower_mark_eV": -9.4, "upper_mark_eV": -2.8}, "O 2p": {"electrons_per_atom": 4.9, "centre_eV": -2.78, "lower_mark_eV": -7.0, "upper_mark_eV": -0.4}, "N 2p": {"electrons_per_atom": 3.9, "centre_eV": -5.83, "lower_mark_eV": -9.4, "upper_mark_eV": -0.3}}, "shares_within_0.3_eV_of_the_valence_band_top_percent": {"N 2p": 49, "O 2p": 38, "C 2p": 7, "H 1s": 4, "the rest": 2}, "shares_within_0.3_eV_of_the_conduction_band_bottom_percent": {"H 1s": 43, "C 2p": 16, "O 2p": 4, "N 2p": 2, "the rest": 37}, "shares_of_the_highest_filled_state_percent": {"N 2p": 60, "O 2p": 26, "C 2p": 8, "H 1s": 4, "the rest": 2}, "shares_of_the_lowest_empty_state_percent": {"H 1s": 45, "C 2p": 15, "O 2p": 3, "N 2p": 1, "the rest": 37}}, "structure": {"cell": {"a": 7.749, "b": 8.666, "c": 8.059, "beta": 98.96}, "sites": [["C", "4e", 0.1197, 0.009, 0.2475], ["C", "4e", 0.1521, 0.8372, 0.2278], ["C", "4e", 0.3187, 0.0993, 0.4975], ["H", "4e", 0.0116, 0.0205, 0.3185], ["H", "4e", 0.0442, 0.7122, 0.6407], ["H", "4e", 0.0806, 0.0595, 0.1235], ["H", "4e", 0.1593, 0.7231, 0.8473], ["H", "4e", 0.2881, 0.0256, 0.794], ["H", "4e", 0.3206, 0.1762, 0.2576], ["H", "4e", 0.3191, 0.6944, 0.1211], ["H", "4e", 0.3285, 0.6179, 0.5628], ["H", "4e", 0.354, 0.1205, 0.9614], ["H", "4e", 0.4232, 0.6779, 0.7586], ["O", "4e", 0.2535, 0.5003, 0.0846], ["O", "4e", 0.2932, 0.0263, 0.9173], ["O", "4e", 0.4258, 0.2045, 0.5586], ["N", "4e", 0.2705, 0.0954, 0.3274], ["N", "4e", 0.3176, 0.6925, 0.6625]], "relaxed_in": "r²SCAN+rVV10", "starting_structure": "a measured one from the Crystallography Open Database"}, "ground_state": {"method": "r²SCAN+rVV10", "program": "our DFT code", "energy_above_hull_meV_per_atom": 64, "magnetic_order": "none"}, "notes_on_the_results": {"notes": ["The remaining notes are on the crystal's structure and ground state.", "Its volume ends 6% smaller than in the measured structure from which it began. The calculation leaves out thermal and zero-point expansion."]}, "run_times": {"this_property": ["Our DFT code, r²SCAN+rVV10 single point with density of states (72 atoms, 48 k-points, 392-point k-mesh for the density of states): 91 s on 16 vCPUs (AMD EPYC)."]}}